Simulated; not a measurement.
{"formula": "Ba2SrWO6", "space_group": "R-3", "property": "lattice thermal conductivity", "of": {"temperature_K": 600}, "method": {"name": "the phonons' Boltzmann equation by relaxation times, with three-phonon and isotope scattering, and wave-like tunnelling between branches, on forces from r²SCAN", "program": "The DFT code and phono3py 4.13, with our own scripts for the force constants", "known_error": "In our tests near 300 K, some in PBEsol, crystals that were too anharmonic for this method or had imaginary modes came out at 0.3 to 4 times the measured value."}, "notes": ["The crystal is taken as perfectly ordered, and any mixing of its elements on one kind of site, as in a solid solution, would usually lower the conductivity, and greatly if their masses differ widely.", "Wavevectors q are in the reciprocal axes of the conventional cell.", "The values leave out spin–orbit coupling.", "The remaining notes are on the crystal's structure and ground state.", "In a wide-gap oxide of Ti, V, Nb, Ta, Mo or W, the gap in r²SCAN is typically 0 to 15% below the measured edge of absorption, by our tests."], "caution": "Some of these results are doubtful; see the notes after them.", "structure": {"cell": {"a": 6.125, "c": 14.634}, "sites": [["Ba", "6c", 0, 0, 0.2525], ["Sr", "3a", 0, 0, 0], ["W", "3b", 0, 0, 0.5], ["O", "18f", 0.0444, 0.4612, 0.2426]], "relaxed_in": "r²SCAN", "starting_structure": "a calculated one from the Materials Project"}, "values": {"conductivity_W_per_m_K": null}, "ground_state": {"method": "r²SCAN", "program": "dft", "energy_above_hull_meV_per_atom": 0, "magnetic_order": "none"}, "notes_on_the_results": {"notes": ["The conductivity isn't settled, since the fitted force constants give imaginary phonons, among them a long sound wave of 9i cm⁻¹ at q = (1/9, 0, 0) (in the Brillouin zone of R-3), with 41% of its kinetic energy on Ba, 28% on O, 20% on W and 11% on Sr, which may be the fit's error or a real instability.", "With the imaginary modes simply left out, phono3py gives 0.79 W/(m K) at 600 K, as a mean over directions, with principal values from 0.75 to 0.81. That is by relaxation times and tunnelling, and without four-phonon scattering. It may be far off, and counts as no value. In our test in DFT, five real crystals with modes of up to 110i cm⁻¹ came out at 0.3 to 1.9 times their measured conductivities.", "Its harmonic spectrum, by frozen waves, leaves it unsettled whether any mode is imaginary. The lowest came out at 7i cm⁻¹ at q = (0, 1/8, 1/4)."]}, "run_times": {"this_property": ["Drawing of randomly displaced supercells: 2 s on 4 vCPUs (AMD EPYC).", "r²SCAN single point, 124 runs: from 9 s (30 atoms, 4 k-points) to 28 s (40 atoms, 2×2×2 k-mesh) on 4 vCPUs (AMD EPYC), summing to 33 min.", "r²SCAN single point, 22 runs (50 atoms): from 7 s to 14 s (both of those: 2×2×2 k-mesh) on 16 vCPUs (AMD EPYC), summing to 3.7 min.", "r²SCAN DFPT permittivity and Born charges with their ground state (10 atoms, 4×4×4 k-mesh, further k-points of its own for the field's response): 8 s on 16 vCPUs (AMD EPYC).", "phono3py, harmonic phonons, after a fit of force constants to given forces (10 atoms, 1,215 q-points): 29 s on 16 vCPUs (AMD EPYC).", "phono3py, phonon Boltzmann transport by relaxation times with three-phonon scattering, after a fit of force constants to given forces (10 atoms, 1,215 q-points): 3.0 min on 16 vCPUs (AMD EPYC).", "Together these used 4.2 vCPU-hours."]}}